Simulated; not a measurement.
{"formula": "NaMo(SO4)2", "space_group": "P-3", "property": "effective masses", "method": {"name": "r²SCAN+U without spin–orbit coupling or phonons, as the bare bands' conductivity masses, averaged over each edge's carriers at 300 K", "program": "The DFT code and BoltzTraP2 26.3.1"}, "notes": ["A carrier's mass is the harmonic mean over directions.", "The distance to the next band is the least at one k-point, among the states within 0.1 eV of the edge.", "A density-of-states mass is that of one band with both spins which would hold as many carriers.", "The moments are held in their order, which a real crystal may have lost at 300 K. Another order, even of nearly the same energy, can halve or double a heavy mass.", "Values are capped at 50 mₑ. A heavier mass is only rough, and the interpolation's noise can make it far too light.", "These masses can depend strongly on the U, and with the same U two codes differed by a quarter in one of our tests. Real carriers in such a crystal may hop as small polarons, which are left out.", "Coordinates of k are in the reciprocal axes of the conventional cell.", "The remaining notes are on the crystal's structure and ground state.", "The gap in r²SCAN+U may be too narrow, but a U on Mo or W can also open a gap in a crystal that is really a metal.", "r²SCAN+U can choose the wrong magnetic order, or give one to a crystal that really has none."], "caution": "Some of these results are doubtful; see the notes after them.", "structure": {"cell": {"a": 4.836, "c": 7.566}, "sites": [["Na", "1a", 0, 0, 0], ["Mo", "1b", 0, 0, 0.5], ["S", "2d", "1/3", "2/3", 0.2559], ["O", "2d", "1/3", "2/3", 0.0651], ["O", "6g", 0.0584, 0.3644, 0.3237]], "relaxed_in": "r²SCAN+U (U = 2.7 eV on Mo)", "starting_structure": "a calculated one from the Alexandria database"}, "values": {"electron_mass_mₑ": 9.2, "electron_masses_by_direction_mₑ": {"in the ab plane": 6.4, "along c": "over 50"}, "electron_density_of_states_mass_mₑ": 11, "effective_density_of_conduction_states_at_300_K_per_cm3": 8.9e+20, "conduction_bottom_at": "M", "distance_to_the_next_conduction_band_of_its_spin_eV": 0.0, "distance_to_the_conduction_bottom_of_the_other_spin_eV": 0.19, "hole_mass_mₑ": 28, "hole_masses_by_direction_mₑ": {"in the ab plane": 23, "along c": "over 50"}, "hole_density_of_states_mass_mₑ": 20, "effective_density_of_valence_states_at_300_K_per_cm3": 2.3e+21, "valence_top_at": "near k = (0.43, −0.34, 0.22)", "distance_to_the_next_valence_band_of_its_spin_eV": 0.32, "distance_to_the_valence_top_of_the_other_spin_eV": 1.27}, "ground_state": {"method": "r²SCAN+U", "program": "dft", "energy_above_hull_meV_per_atom": 0, "magnetic_order": "ferromagnetic", "kind_of_order_is_decided_in_this_method": false}, "notes_on_the_results": {"notes": ["Electrons, whose edge lies at M: 6.41 mₑ in the ab plane and 78 along c, with a harmonic mean of 9.23. Their density-of-states mass, that of one band with both spins which would hold as many carriers as all their valleys do, is 10.8 mₑ. At the edge's own wavevector, the next band of its spin lies 0.22 eV higher. Among the states within 0.1 eV of the edge, that vertical distance falls to zero. The other spin's edge lies about 0.19 eV higher.", "Holes, whose edge lies at a point near k = (0.43, −0.34, 0.22): 22.7 mₑ in the ab plane and 58 along c, with a harmonic mean of 28.5. Their density-of-states mass, that of one band with both spins which would hold as many carriers as all their valleys do, is 20.1 mₑ. At the edge's own wavevector, the next band of its spin lies 0.41 eV lower. Among the states within 0.1 eV of the edge, that vertical distance falls to about 0.32 eV. The other spin's edge lies about 1.27 eV lower.", "The remaining notes are on the crystal's structure and ground state.", "The magnetic order is undecided, since the lowest states are too close to rank with confidence."], "on_the_method": {"known_error": "We have no test on magnets or on bands as narrow as its electrons' and holes', whose masses depend strongly on the functional and the U, and whose real carriers often hop as small polarons."}}, "run_times": {"this_property": ["r²SCAN+U single point with band energies, 6 runs (12 atoms, 288 k-points, spin-polarised): from 7 s (bands at 6 k-points) to 35 s (bands at 320 k-points) on 16 vCPUs, summing to 1.8 min.", "BoltzTraP2, band interpolation and Boltzmann transport (12 atoms, 8 bands, 335 irreducible k-points): 6 s on 4 vCPUs (AMD EPYC).", "Together these used 29 vCPU-minutes."]}}